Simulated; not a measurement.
{"formula": "K4Mg3VF12", "space_group": "Im-3m", "property": "refractive index and optical absorption", "method": {"name": "r²SCAN+U by independent particles, moved to HSE06's gap, without excitons, local fields, phonons or spin–orbit coupling", "program": "dft", "known_error": "We have no test on magnets, and in our tests on 54 other crystals with direct gaps over 1.2 eV, it missed the refractive index measured below the gap by 3% on average."}, "notes": ["In a magnet one shift for all transitions is crude, and those within an ion's own shell, which colour many such crystals, are missing.", "The onsets share the error of HSE06's gap. In our tests on 44 magnetic insulators of 3d metals, HSE06 missed the measured gap, mostly an edge of absorption, by 0.7 eV on average, and was usually too wide.", "The remaining notes are on the crystal's structure and ground state.", "In our tests on five chlorides and bromides, the gap in r²SCAN with a U was up to 1.5 eV too narrow. We have tested no fluoride, whose gap may be several eV too narrow.", "r²SCAN+U can choose the wrong magnetic order, or give one to a crystal that really has none."], "caution": "The crystal's structure or ground state is in some doubt; see the notes after the results.", "structure": {"cell": {"a": 8.038}, "sites": [["K", "8c", 0.25, 0.25, 0.25], ["Mg", "6b", 0, 0.5, 0.5], ["V", "2a", 0, 0, 0], ["F", "12d", 0.25, 0, 0.5], ["F", "12e", 0.2567, 0, 0]], "relaxed_in": "r²SCAN+U (U = 1 eV on V)", "starting_structure": "a calculated one from the Alexandria database"}, "values": {"refractive_index_at_long_wavelengths": 1.44, "electronic_permittivity": 2.07, "refractive_index_at_589_nm": 1.45, "abbe_number": 110, "onset_of_direct_absorption_at_1_per_μm_eV": 7.41, "onset_above_band_gap_eV": 3.25, "onset_of_direct_absorption_at_10_per_μm_eV": 9.53, "direct_absorption_at_589_nm_per_μm": 0, "efficiency_of_an_ideal_solar_cell_0.5_μm_thick_by_direct_absorption_percent": 0.0}, "ground_state": {"method": "r²SCAN+U", "program": "dft", "energy_above_hull_meV_per_atom": 2, "magnetic_order": "ferromagnetic", "kind_of_order_is_decided_in_this_method": false}, "notes_on_the_results": {"notes": ["Every transition is moved up by 0.90 eV, which makes the least direct gap 4.18 eV, as in HSE06. That is also its band gap, to within 0.02 eV. The calculated cell is nearly 4 copies of a smaller one, whose bands it folds together, so the least direct gap here may be an indirect gap of that smaller cell.", "The transition across r²SCAN+U's least direct gap, at Γ in this cell's folded zone, is forbidden or nearly so: its Kane energy 2|p|²/m is under 0.01 eV. No transition at that point up to 3.0 eV higher has a mean Kane energy of 1 eV.", "Direct absorption that is under 1 per μm, but can still matter in a thick piece, begins at the least direct gap of 4.18 eV.", "Up to 11 eV, the mean ε₂, smoothed by 0.1 eV, has a peak of 0.77 at 10.5 eV.", "The remaining notes are on the crystal's structure and ground state.", "The magnetic order is undecided, since the lowest states are too close to rank with confidence.", "The gap depends on the order: in r²SCAN+U and on the same k-points, another state, with opposed spins and no net moment, has a gap that is 0.08 eV wider."]}, "run_times": {"this_property": ["HSE06 single point with band energies (20 atoms, 3×3×3 k-mesh, bands at 3 k-points, spin-polarised): 34 s on 16 vCPUs (Intel Xeon).", "r²SCAN+U single point with independent-particle optics (20 atoms, 6×6×6 k-mesh, 146 bands, k·p interpolation between the k-points, spin-polarised): 57 s on 4 vCPUs (Intel Xeon).", "r²SCAN+U single point with independent-particle optics (20 atoms, 6×6×6 k-mesh, 1 k-point for the optics, 36 empty bands, spin-polarised): 36 s on 4 vCPUs (Intel Xeon).", "Together these used 15 vCPU-minutes."]}}